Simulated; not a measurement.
{"formula": "ScHfZnGa", "space_group": "F-43m", "property": "orbital make-up of the electronic states", "method": {"name": "r²SCAN, with Löwdin's projections of the states", "program": "our DFT code", "known_error": "In our tests on 61 crystals, our DFT code and VASP agreed within 0.05 eV on a centre and 1 point on a share nine times in ten, but another choice of orbitals often changes a share by 10 to 60% of itself, and typically moves a centre by 0.1 eV, or by 0.3 for an early metal's d and 0.7 for a metal's p."}, "notes": ["Our DFT code projects the states on free atoms' orbitals, made orthogonal by Löwdin's method, and our own script averages over energy, so counts and shares are approximate.", "A shell's centre is the mean energy of the middle 80% of its filled states, over all its element's atoms, and its marks are the means around their 10% and 90% points. Its count includes its share of the bonds, so a formally empty shell has one too.", "In our tests against measurement (in arXiv:1505.05245 and arXiv:2007.11150), r²SCAN put the d states of Zn and Cd 1.6 to 3.2 eV too high.", "Energies are from the Fermi level, and states are counted down to −17 eV. A shell may have gaps between its marks, so its centre is a mean and needn't be a level. Weight in a distant band can pull a mark far out, and the centre too.", "Densities of states are of both spins, and are converged to about 5%, except beside narrow peaks and in dips. Those at the Fermi level are averaged over about 0.1 eV, so beside a steep edge they take in its tail.", "The rest of the states lies in shells that aren't named, such as most elements' outer s, or in no orbital, as between the atoms. Most metals' empty p shells aren't projected on, so their neighbours' counts and shares take in part of that weight.", "The d shell of Sc is wide enough to take in part of the neighbours' states, so its weight in the filled states and at the Fermi level can be too high.", "These states are calculated without spin–orbit coupling, which would split Hf 5d."], "values": {"filled_shells": {"Sc 3d": {"electrons_per_atom": 2.0, "centre_eV": -1.84, "lower_mark_eV": -5.6, "upper_mark_eV": -0.3}, "Hf 5d": {"electrons_per_atom": 3.4, "centre_eV": -2.15, "lower_mark_eV": -5.9, "upper_mark_eV": -0.3}, "Zn 3d": {"electrons_per_atom": 9.9, "centre_eV": -7.6, "lower_mark_eV": -7.7, "upper_mark_eV": -7.4}, "Ga 4s": {"electrons_per_atom": 1.2, "centre_eV": -7.03, "lower_mark_eV": -8.5, "upper_mark_eV": -4.3}, "Ga 4p": {"electrons_per_atom": 2.7, "centre_eV": -2.81, "lower_mark_eV": -5.9, "upper_mark_eV": -1.2}}, "states_at_the_fermi_level_per_eV_per_atom": 0.42, "mean_states_per_eV_per_atom_in_ranges_from_the_fermi_level": {"−1.5 to 0 eV": 0.55, "−0.3 to 0 eV": 0.53, "0 to 0.3 eV": 0.29, "0 to 1.5 eV": 0.81}, "shares_at_the_fermi_level_percent": {"Hf 5d": 48, "Sc 3d": 35, "Ga 4p": 4, "Ga 4s": 2, "Zn 3d": 1, "the rest": 11}, "states_at_the_fermi_level_per_eV_per_atom_of_its_element": {"Sc 3d": 0.59, "Hf 5d": 0.8, "Zn 3d": 0.009, "Ga 4s": 0.027, "Ga 4p": 0.067}}, "structure": {"cell": {"a": 6.606}, "sites": [["Sc", "4a", 0, 0, 0], ["Hf", "4b", 0.5, 0.5, 0.5], ["Zn", "4c", 0.25, 0.25, 0.25], ["Ga", "4d", 0.75, 0.75, 0.75]], "relaxed_in": "r²SCAN", "starting_structure": "a calculated one from the Alexandria database"}, "ground_state": {"method": "r²SCAN", "program": "our DFT code", "energy_above_hull_meV_per_atom": 100, "magnetic_order": "none"}, "notes_on_the_results": {"notes": ["Within 1.5 eV of the Fermi level the density of states, per eV and atom and averaged over about 0.1 eV, is highest (1.27) at +1.40 eV. Within 1.5 eV of the Fermi level it is lowest (0.25) at +0.15 eV."]}, "run_times": {"this_property": ["Our DFT code, r²SCAN single point with density of states (4 atoms, 9×9×9 k-mesh, 17×17×17 k-mesh for the density of states): 26 s on 4 vCPUs (Intel Xeon)."]}}